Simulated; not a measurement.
{"formula": "ScZrRu", "space_group": "Cmcm", "property": "electric field gradients and quadrupole couplings", "method": {"name": "r²SCAN", "program": "dft", "known_error": "In our tests on 74 crystals, 83 quadrupole couplings of various elements lay typically 10% from the measured ones, and within 25% four times in five, though small ones can be far off."}, "notes": ["The gradients are for atoms at rest. Vzz is the tensor's principal value of largest size. A coupling is the size of eQVzz/h, for the isotope's tabulated quadrupole moment Q (Stone, IAEA, INDC(NDS)-0833, 2021)."], "caution": "Some of these results are doubtful; see the notes after them.", "structure": {"cell": {"a": 3.322, "b": 14.212, "c": 4.852}, "sites": [["Sc", "4c", 0, 0.0729, 0.25], ["Zr", "4c", 0, 0.7776, 0.25], ["Ru", "4c", 0, 0.4204, 0.25]], "relaxed_in": "r²SCAN", "starting_structure": "a calculated one from the Alexandria database"}, "values": {"sites": {"Sc": {"Vzz_1e21_V_per_m2": -1.68, "asymmetry": 0.03, "Vzz_axis": "along c", "isotope": "45Sc", "quadrupole_coupling_size_MHz": 8.94, "highest_NQR_line_MHz": 1.92}, "Zr": {"Vzz_1e21_V_per_m2": 7.4, "asymmetry": 0.05, "isotope": "91Zr", "quadrupole_coupling_size_MHz": 31.5, "highest_NQR_line_MHz": 9.44}, "Ru": {"Vzz_1e21_V_per_m2": -8.19, "asymmetry": 0.83, "isotope": "101Ru", "quadrupole_coupling_size_MHz": 91.0, "highest_NQR_line_MHz": 24.7}}}, "ground_state": {"method": "r²SCAN", "program": "dft", "energy_above_hull_meV_per_atom": 37, "magnetic_order": "none"}, "notes_on_the_results": {"notes": ["At Zr and Ru, a coarser mesh of k-points may change the gradient by up to a quarter, or by 0.04 × 10²¹ V/m² where it is small.", "Where the asymmetry is near 1, Vzz's sign and axis say little."]}, "run_times": {"this_property": ["r²SCAN single point with electric field gradients, 2 runs (6 atoms): 9 s (1,760 k-points) and 18 s (3,900 k-points) on 16 vCPUs (AMD EPYC)."]}}